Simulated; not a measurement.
{"formula": "ScPdPtCu", "space_group": "I-4m2", "property": "plasma frequency and Fermi velocity", "method": {"name": "r²SCAN", "program": "The DFT code and BoltzTraP2 26.3.1", "known_error": "In our tests on 28 metals, its plasma frequencies missed the measured ones by 13% in the median and were mostly too high, most of all in the magnets Fe and FeSn, at 1.7 and 2.6 times the measured."}, "notes": ["BoltzTraP2 interpolated the bands from 301 irreducible k-points. The sums over the Fermi surface are at 300 K, without spin–orbit coupling. The plasma frequency is Drude's, unscreened. All electrons are taken to have one mean free path λ, which isn't calculated. Correlations that make electrons heavier are left out."], "structure": {"cell": {"a": 4.068, "c": 7.354}, "sites": [["Sc", "2a", 0, 0, 0], ["Pd", "2c", 0, 0.5, 0.25], ["Pt", "2d", 0, 0.5, 0.75], ["Cu", "2b", 0, 0, 0.5]], "relaxed_in": "r²SCAN", "starting_structure": "a calculated one from the Alexandria database"}, "values": {"plasma_frequency_eV": 4.98, "rms_fermi_velocity_1e5_m_per_s": 7.19, "resistivity_times_mean_free_path_1e-16_ohm_m2": 14.6, "lowest_plasma_frequency_eV": 4.52, "highest_plasma_frequency_eV": 5.8, "resistivity_times_mean_free_path_along_best_axis_1e-16_ohm_m2": 10.7, "resistivity_times_mean_free_path_along_worst_axis_1e-16_ohm_m2": 17.9}, "ground_state": {"method": "r²SCAN", "program": "dft", "energy_above_hull_meV_per_atom": 33, "magnetic_order": "none"}, "notes_on_the_results": {"notes": ["The plasma frequency is 4.52 eV in the ab plane and 5.80 along c, with a root mean square of 4.98. On their own k-mesh, these sums have 0.28 states per eV and atom at the Fermi level.", "The resistivity times λ is 17.9 × 10⁻¹⁶ Ω m² in the ab plane and 10.7 along c, with a harmonic mean of 14.6."]}, "run_times": {"this_property": ["r²SCAN single point with band energies, 3 runs (4 atoms, 800 k-points): from 13 s (bands at 114 k-points) to 19 s (bands at 320 k-points) on 4 vCPUs (AMD EPYC), summing to 51 s.", "BoltzTraP2, band interpolation and Boltzmann transport, 2 runs (4 atoms, 3 bands): 5 s (114 irreducible k-points) and 6 s (301 irreducible k-points) on 4 vCPUs (AMD EPYC).", "Together these used 4.1 vCPU-minutes."]}}